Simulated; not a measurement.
{"formula": "Sr2Hf3O8", "space_group": "C2/m", "property": "point defect", "of": {"defect": "interstitial Sr"}, "method": {"name": "r²SCAN supercell at one k-point, searched from several starting structures in PBEsol, corrected for its size, and set against HSE06's band edges", "program": "VASP 6.6.1, with our DFT code for the band edges and the permittivity, and pydefect 0.10.1 for the correction"}, "notes": ["Charges from +2 to 0 were calculated, in a supercell of 65 atoms whose images lie 9.9 Å apart. There, at one mean-value k-point, away from Γ, VASP relaxed nine defect structures with PBEsol, and then, with r²SCAN, the best at each charge that the defect held. A relaxation stops, often at its first step in the second functional, once it is predicted to gain under 4 meV more in the first or 8 meV in the second, and that gain is counted. One that runs out of steps may have up to 50 meV left. The size correction (after Kumagai and Oba) uses a static permittivity of 9.4 to 17.6 by axis.", "Only its likeliest places were calculated, so a lower one may have been missed. Only the nearest neighbours are listed, so longer bonds may be left out. HSE06 often makes so wide a gap too narrow, by a few tenths of an eV or, in the widest, by over 2 eV, so levels may lie further from one edge or both than is given, and one just inside the true gap may be missed. The edges' error also passes into the formation energies of charged states, and of those with a shallow or localised carrier.", "The remaining notes are on the crystal's structure and ground state.", "The gap in r²SCAN is typically 20 to 30% too narrow, by our tests."], "caution": "Some of these results are doubtful; see the notes after them.", "structure": {"cell": {"a": 11.859, "b": 6.515, "c": 5.451, "beta": 110.71}, "sites": [["Sr", "4i", 0.2798, 0, 0.8409], ["Hf", "2a", 0, 0, 0], ["Hf", "4h", 0, 0.2629, 0.5], ["O", "4i", 0.0961, 0, 0.4071], ["O", "4i", 0.3969, 0, 0.5445], ["O", "8j", 0.1027, 0.2169, 0.8912]], "relaxed_in": "r²SCAN", "starting_structure": "a calculated one from the Alexandria database"}, "values": {"host_band_gap_eV": 5.95, "stable_charges": [2, 1, 0], "further_charges_may_be_stable": true, "transition_levels": [{"charges": "+2/+1", "above_valence_band_eV": 4.86, "below_conduction_band_eV": 1.09, "kind": "electron localised at the defect"}, {"charges": "+1/0", "above_valence_band_eV": null, "below_conduction_band_eV": null}], "formation_energy_with_fermi_level_at_valence_band_top_eV": {"+2": -5.95, "+1": -1.09, "0": null}, "formation_energy_with_fermi_level_in_mid_gap_eV": 0.0, "growth_for_these_energies": {"favours_the_defect": "most", "chemical_potentials_from_elements_at_0_K_eV": {"Sr": -1.18}, "in_equilibrium_with": ["the phases into which the crystal would decompose, in its place", "solid HfO₂ from the Materials Project", "solid SrHfO₃ from the Materials Project", "solid Hf₆O (structure by analogy)"]}, "opposite_growth": {"chemical_potentials_from_elements_at_0_K_eV": {"Sr": -5.75}, "in_equilibrium_with": ["the phases into which the crystal would decompose, in its place", "O₂ gas at 1000 K and 1 bar", "solid HfO₂ from the Materials Project", "solid SrHfO₃ from the Materials Project"], "adds_to_formation_energy_eV": 4.57}, "unpaired_electrons": {"+2": 0, "+1": 1}, "capture_of_a_carrier": {"charge_before": 1, "captures": "hole", "zero_phonon_line_eV": 4.86, "relaxation_energy_eV": 1.3, "mean_phonon_energy_meV": 58, "huang_rhys_factor": 22.6, "classical_barrier_to_nonradiative_capture_eV": 2.43, "emission_peak_if_radiative_eV": 3.56, "emission_width_at_300_K_eV": 0.72}}, "ground_state": {"method": "r²SCAN", "program": "our DFT code", "energy_above_hull_meV_per_atom": 69, "magnetic_order": "none"}, "notes_on_the_results": {"notes": ["Aligned by the mean electrostatic potential, HSE06's valence-band top lies 0.73 eV below r²SCAN's, and its conduction-band bottom 0.37 eV above r²SCAN's, whose gap is 4.86 eV with the supercell's settings. These values leave out spin–orbit coupling, which hardly changes the ground state's gap. Unless it is said below, a deep level stays put while those edges move, so its depth changes by that edge's shift.", "At the level (+2/+1) the electron is localised on a pair of Hf that were 3.20 Å apart. Its energy is taken from the orbital that it fills, in the distorted cell with that orbital empty, since r²SCAN would spread it out, and moves with the conduction-band bottom from r²SCAN to HSE06. The level (+1/0) isn't given: a further electron may well be held like the one before it, but this method can't show how deeply. It isn't known whether the defect can turn negative.", "At a charge of +2, it has 6 O at 2.36 to 2.66 Å, and one Sr atom has moved 1.7 Å away from it. At a charge of +1 the defect has the localised electron. It is shared by two Hf, which close from 3.20 to 3.00 Å and hold 41% and 27% of its orbital.", "These energies put the crystal 69 meV per atom above its competing phases of other formulas, so it is taken as level with them, which narrows the chemical potentials' range or fixes them. From its element at 0 K, whatever else that would form, it costs 1.18 eV less.", "At a charge of +1 the defect can capture a hole from the valence-band top, which frees 4.86 eV. The atoms then move, by 3.0 amu^½ Å in mass-weighted distance, and give 1.30 eV to phonons, so the emission peaks at 3.56 eV. Of that relaxation, 0.43 eV is the correction for the cell's size, mostly for the ions' polarisation beyond it. The motion and its forces are only those within the cell. By the forces that set off that motion, the phonons' mean energy is 58 meV, and so the Huang–Rhys factor is 23. That makes the band 0.65 eV wide at half its height in the cold, and 0.72 eV at 300 K. The two states' parabolas cross 2.4 eV up, which is the classical barrier to capture without light. Any error in HSE06's gap passes into these energies. Stiff modes rule the phonons' mean energy, so the Huang–Rhys factor is a lower bound. The hole is taken from its band's edge, though by this method it first traps itself in this crystal, by 0.79 eV, which would lower the zero-phonon line by as much. In our tests in GaN, this method's emission peaks were 0.15 to 0.9 eV too low.", "These further numbers aren't settled. A state at a charge of 0 isn't counted, since this method can't put a further, loosely held electron on the same footing as the trapped first one. If it is counted, then by r²SCAN's own states, at +2, +1 and 0, without the trapped one, the metastable (+1/0) lies 0.09 eV below the conduction-band bottom, and (+2/0) lies 0.02 eV below the conduction-band bottom. A carrier in a wide orbital is counted from its band edge there, and moves with it from r²SCAN to HSE06. The energy of so spread an electron depends on the cell. At its one k-point, the perfect crystal's lowest empty level lies 0.21 eV above the conduction-band bottom.", "By this method an electron also traps itself in the perfect crystal, by 0.34 eV, so no more than the rest of its depth binds it to the defect.", "These numbers aren't settled, and are only for information. With the Fermi level at the valence-band top, the formation energy came out at 4.76 eV or less at a charge of 0. A bound isn't a run's energy, but that of the next charge with a weakly bound carrier added.", "O₂ is taken as no richer than at 1000 K and 1 bar, and all else is at 0 K. With the Fermi level less than 2.98 eV above the valence-band top its energy is below zero, so it would form until it had pushed the Fermi level back. No growth is in equilibrium with so unstable a crystal. Its own atoms' chemical potentials are on average 0.07 eV higher than those that are used, and one element's may be many times that, which would shift the formation energies, but not the levels."], "on_the_method": {"known_error": "This sort of defect wasn't checked systematically, but donors' levels deeper than 0.1 eV were 0.4 eV from measured ones on average, and anion vacancies' 0.6 eV; formation energies were 0.5 eV off for Schottky and Frenkel pairs, nearly all in halides, and a like calculation of neutral oxygen vacancies was 0.8 eV off."}}, "run_times": {"this_property": ["Our DFT code, r²SCAN single point (13 atoms, 48 k-points): 8 s on 4 vCPUs (Intel Xeon 6975P-C).", "Our DFT code, HSE06 single point with band energies (13 atoms, 30 k-points, bands at 5 k-points): 40 s on 16 vCPUs (AMD EPYC).", "Our DFT code, r²SCAN single point with band energies (13 atoms, 135 k-points, bands at 4 k-points): 20 s on 4 vCPUs (Intel Xeon 6975P-C).", "Our DFT code, r²SCAN DFPT Γ-point phonons, permittivity and Born charges with their ground state (13 atoms, 48 k-points, further k-points of its own for the field's response): 5 s on one H100 GPU.", "pydefect, finite-size charge corrections, 16 runs: 2 to 6 s each on 4 vCPUs (AMD EPYC), summing to 51 s.", "Its runs, timed or not, include those on the perfect crystal, and any on an element, but not those behind its hull of competing phases."]}}